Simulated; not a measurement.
{"pair": "Al–Sr", "atomic_numbers": [13, 38], "series": ["Short-range repulsion between Al and another atom", "Short-range repulsion between Sr and another atom"], "about": "The energy of two neutral atoms as they're pushed together, over that of the separate atoms in the same method. It sets how an ion scatters and slows in plasma etching, sputtering and implantation. Each value is that of the lowest electronic state found with the nuclei at rest. A real collision can be too fast to stay in that state, and can eject electrons, and in a solid the neighbours change the last few eV.", "method": "All-electron calculations in PySCF, spin-unrestricted, with scalar relativity (spin-free X2C), Gaussian nuclei, density fitting and no spin–orbit coupling. The basis is Dyall's uncontracted all-electron triple-zeta one, to which we added even-tempered diffuse functions, and d and f functions in its gaps. It has no counterpoise correction. Of the functionals, r²SCAN is the main one, and only ωB97M-V has a term for dispersion.", "search": "At each distance r²SCAN searched the spins and the numbers of filled σ, π, δ and φ orbitals, in the like double-zeta basis, with real orbitals and the symmetry C2v. It moved one electron at a time, tried the neighbouring distances' configurations and orbitals, and tried opposite spins on the two atoms. The other methods ranked up to twelve of its configurations within 2 eV of its lowest, in that basis. Its own lowest few and each of theirs were then run in the triple-zeta basis, where each method gives its lowest. They all start from r²SCAN's orbitals, so they can miss a state that it puts higher or lacks, as where Hartree–Fock would part the two spins further, or slide into another of the same symmetry. No solution's stability was tested, so one may be a saddle point, and too high. For each free atom, up to eight within 2 eV were run in every method. A d-block atom was also run from every high-spin filling of its s and d orbitals, and of their hybrids. Under about 100 eV, Hartree–Fock then made a like search of its own for the pair, and gives the lower of its two results. MP2 and CCSD(T) weren't run on that search's states.", "correlated_methods": "CCSD(T) is unrestricted MP2 in the triple-zeta basis, plus the difference between CCSD(T) and MP2 in the double-zeta one, without its highest empty orbitals. For the pair it's the lowest over the configurations that are lowest in r²SCAN, ωB97M-V or MP2. A run with an amplitude over 0.6 has broken down, and isn't counted, for the pair or for an atom. CCSD(T) also needs the same Hartree–Fock determinant in both bases. So under 100 eV it isn't given where a jump in the difference between their MP2 correlation energies suggests otherwise, as at about 0.2% of points. MP2 and CCSD(T) correlate the outer 31 of the 51 electrons, and are given only at distances where a gap still lies between those and the rest. In MP2 tests of four heavy pairs that freeze shallow shells, that raised the repulsion by up to 4% at 20 to 110 eV, and by up to 16% at a few eV.", "formulas": "ZBL, Kr–C and Molière aren't calculations of this pair. They're the general screened Coulomb formulas that simulators of sputtering and implantation use, with the last two on Firsov's screening length, as in SDTrimSP's manual (Mutzke et al., report IPP 2019-02).", "numerical_checks": "A sample of 89 pairs was searched again, about twice as widely. Atoms with open d shells are the hardest to search, and there is one such atom in 39 of those pairs, and two in 14. Of the sample's 1845 distances, the second search was over 0.05 eV lower at 5 (at worst by 0.08 eV, for Mg–La at 2.2 Å, or 4% of its energy of 2.11 eV), and the first at 4 (at worst by 0.12 eV, for Br–Zr at 2 Å, or 7.1% of its energy of -1.67 eV). At 24 test geometries of 12 pairs, a much finer grid, exact integrals on the same density, and dropping fewer nearly dependent functions each moved r²SCAN's repulsion by at most 0.004 eV, and at most 0.7%.", "lab_check": "This sort of pair hasn't been checked against measurements, which we have only for pairs of noble gases. Pairs of noble gases missed our check against 26 curves of 14 pairs, which were fitted to the scattering of fast beams between 1954 and 1974, and mostly come from one review (Leonas, Sov. Phys. Usp. 15, 266 (1973)). At the middles of those curves, from 0.4 to 78 eV, r²SCAN's closest approach is off by a mean 5.4% (the mark was 5%, the signed mean is +3.7% and the worst 13%), CCSD(T)'s by 5.4% and the ZBL formula's by 9.7%. In its changes between pairs, of a mean 0.61 Å, r²SCAN is off by 21% (the mark was a third), with the right sign in 219 of the 222 over 0.1 Å.", "free_atoms_in_r²SCAN": {"Al": {"spin": 1, "highest_filled_level_eV": -3.33}, "Sr": {"spin": 0, "highest_filled_level_eV": -3.58}}, "energies_eV": [{"distance_Å": 0.2, "r²SCAN": 9324.9, "LDA": 9308.4, "PBE0": 9322.5, "ωB97M-V": 9326.9, "Hartree–Fock": 9337.8, "ZBL": 9107.7, "Kr–C": 9096.6, "Molière": 8815.4}, {"distance_Å": 0.25, "r²SCAN": 5790.5, "LDA": 5776.8, "PBE0": 5788.6, "ωB97M-V": 5792.3, "Hartree–Fock": 5802.8, "MP2": 5795.2, "CCSD(T)": 5796.6, "ZBL": 5647.6, "Kr–C": 5700.1, "Molière": 5630.2}, {"distance_Å": 0.3, "r²SCAN": 3771.2, "LDA": 3760.2, "PBE0": 3769.7, "ωB97M-V": 3773.1, "Hartree–Fock": 3780.2, "MP2": 3774.6, "CCSD(T)": 3775.6, "ZBL": 3704.4, "Kr–C": 3778.9, "Molière": 3838.6}, {"distance_Å": 0.35, "r²SCAN": 2580.2, "LDA": 2570.3, "PBE0": 2578.9, "ωB97M-V": 2581.6, "Hartree–Fock": 2588.1, "MP2": 2582.6, "CCSD(T)": 2583.5, "ZBL": 2533.1, "Kr–C": 2607.0, "Molière": 2740.0}, {"distance_Å": 0.4, "r²SCAN": 1846.4, "LDA": 1837.4, "PBE0": 1845.3, "ωB97M-V": 1847.7, "Hartree–Fock": 1854.6, "MP2": 1848.6, "CCSD(T)": 1849.6, "ZBL": 1789.4, "Kr–C": 1853.4, "Molière": 2021.2}, {"distance_Å": 0.45, "r²SCAN": 1368.3, "LDA": 1360.1, "PBE0": 1367.6, "ωB97M-V": 1369.7, "Hartree–Fock": 1377.3, "MP2": 1370.6, "CCSD(T)": 1371.8, "ZBL": 1297.7, "Kr–C": 1349.6, "Molière": 1527.4}, {"distance_Å": 0.5, "r²SCAN": 1028.2, "LDA": 1021.1, "PBE0": 1027.7, "ωB97M-V": 1029.5, "Hartree–Fock": 1037.0, "MP2": 1030.0, "CCSD(T)": 1031.2, "ZBL": 961.6, "Kr–C": 1002.4, "Molière": 1175.2}, {"distance_Å": 0.6, "r²SCAN": 582.3, "LDA": 577.7, "PBE0": 582.1, "ωB97M-V": 583.3, "Hartree–Fock": 586.9, "MP2": 582.9, "CCSD(T)": 583.2, "ZBL": 555.7, "Kr–C": 580.1, "Molière": 722.7}, {"distance_Å": 0.7, "r²SCAN": 349.1, "LDA": 345.6, "PBE0": 349.1, "ωB97M-V": 350.1, "Hartree–Fock": 352.7, "MP2": 349.8, "CCSD(T)": 350.0, "ZBL": 338.3, "Kr–C": 353.0, "Molière": 460.1}, {"distance_Å": 0.8, "r²SCAN": 225.5, "LDA": 222.8, "PBE0": 225.7, "ωB97M-V": 226.6, "Hartree–Fock": 228.6, "MP2": 226.4, "CCSD(T)": 226.6, "ZBL": 214.0, "Kr–C": 223.3, "Molière": 299.9}, {"distance_Å": 0.9, "r²SCAN": 153.9, "LDA": 151.7, "PBE0": 154.1, "ωB97M-V": 155.0, "Hartree–Fock": 157.2, "MP2": 155.0, "CCSD(T)": 155.2, "ZBL": 139.5, "Kr–C": 145.5, "Molière": 198.8}, {"distance_Å": 1.0, "r²SCAN": 107.6, "LDA": 105.9, "PBE0": 108.0, "ωB97M-V": 108.9, "Hartree–Fock": 111.2, "MP2": 109.0, "CCSD(T)": 109.3, "ZBL": 93.09, "Kr–C": 96.99, "Molière": 133.5}, {"distance_Å": 1.1, "r²SCAN": 75.23, "LDA": 73.77, "PBE0": 75.57, "ωB97M-V": 76.45, "Hartree–Fock": 78.68, "MP2": 76.6, "CCSD(T)": 76.9, "ZBL": 63.41, "Kr–C": 65.84, "Molière": 90.53}, {"distance_Å": 1.2, "r²SCAN": 52.28, "LDA": 50.82, "PBE0": 52.52, "ωB97M-V": 53.12, "Hartree–Fock": 55.61, "MP2": 53.28, "CCSD(T)": 53.48, "ZBL": 43.95, "Kr–C": 45.34, "Molière": 61.92}, {"distance_Å": 1.3, "r²SCAN": 36.07, "LDA": 34.92, "PBE0": 36.35, "ωB97M-V": 36.9, "Hartree–Fock": 39.17, "MP2": 37.28, "CCSD(T)": 37.33, "ZBL": 30.95, "Kr–C": 31.57, "Molière": 42.66}, {"distance_Å": 1.4, "r²SCAN": 25.04, "LDA": 24.16, "PBE0": 25.36, "ωB97M-V": 25.86, "Hartree–Fock": 27.83, "MP2": 26.2, "CCSD(T)": 26.3, "ZBL": 22.11, "Kr–C": 22.19, "Molière": 29.56}, {"distance_Å": 1.5, "r²SCAN": 17.57, "LDA": 16.91, "PBE0": 17.93, "ωB97M-V": 18.41, "Hartree–Fock": 20.05, "MP2": 18.72, "CCSD(T)": 18.83, "ZBL": 16.0, "Kr–C": 15.7, "Molière": 20.59}, {"distance_Å": 1.6, "r²SCAN": 12.51, "LDA": 12.02, "PBE0": 12.88, "ωB97M-V": 13.35, "Hartree–Fock": 14.68, "MP2": 13.66, "CCSD(T)": 13.76, "ZBL": 11.73, "Kr–C": 11.18, "Molière": 14.41}, {"distance_Å": 1.8, "r²SCAN": 6.585, "LDA": 6.324, "PBE0": 6.983, "ωB97M-V": 7.461, "Hartree–Fock": 8.173, "MP2": 7.748, "CCSD(T)": 7.757, "ZBL": 6.508, "Kr–C": 5.753, "Molière": 7.132}, {"distance_Å": 2.0, "r²SCAN": 3.294, "LDA": 3.146, "PBE0": 3.665, "ωB97M-V": 4.247, "Hartree–Fock": 4.611, "MP2": 4.344, "CCSD(T)": 4.332, "ZBL": 3.753, "Kr–C": 3.003, "Molière": 3.575}, {"distance_Å": 2.2, "r²SCAN": 1.324, "LDA": 1.263, "PBE0": 1.677, "ωB97M-V": 2.275, "Hartree–Fock": 2.504, "MP2": 2.322, "CCSD(T)": 2.309, "ZBL": 2.234, "Kr–C": 1.586, "Molière": 1.81}, {"distance_Å": 2.4, "r²SCAN": 0.177, "LDA": 0.195, "PBE0": 0.524, "ωB97M-V": 1.128, "Hartree–Fock": 1.263, "MP2": 1.116, "CCSD(T)": 1.126, "ZBL": 1.365, "Kr–C": 0.844, "Molière": 0.924}, {"distance_Å": 2.6, "r²SCAN": -0.424, "LDA": -0.332, "PBE0": -0.07, "ωB97M-V": 0.529, "Hartree–Fock": 0.542, "MP2": 0.457, "CCSD(T)": 0.492, "ZBL": 0.851, "Kr–C": 0.453, "Molière": 0.475}, {"distance_Å": 2.8, "r²SCAN": -0.659, "LDA": -0.581, "PBE0": -0.296, "ωB97M-V": 0.118, "Hartree–Fock": 0.19, "MP2": 0.183, "CCSD(T)": 0.098, "ZBL": 0.54, "Kr–C": 0.245, "Molière": 0.246}], "closest_approach": {"about": "The turning point of a head-on collision with that energy in the centre-of-mass frame, by interpolating each method's energies.", "values": [{"energy_eV": 1, "distance_Å": {"r²SCAN": 2.246, "LDA": 2.239, "PBE0": 2.302, "ωB97M-V": 2.434, "Hartree–Fock": 2.46, "MP2": 2.427, "CCSD(T)": 2.432, "ZBL": 2.531, "Kr–C": 2.346, "Molière": 2.376}, "formulas'_errors_in_%_of_r²SCAN's_distance": {"ZBL": 12.7, "Kr–C": 4.5, "Molière": 5.8}, "of_the_methods_but_Hartree–Fock": {"spread_in_%_of_r²SCAN's_distance": 8.7, "against_ZBL": "all stop the atoms closer together"}}, {"energy_eV": 3, "distance_Å": {"r²SCAN": 2.024, "LDA": 2.012, "PBE0": 2.056, "ωB97M-V": 2.114, "Hartree–Fock": 2.143, "MP2": 2.121, "CCSD(T)": 2.119, "ZBL": 2.085, "Kr–C": 2.0, "Molière": 2.051}, "formulas'_errors_in_%_of_r²SCAN's_distance": {"ZBL": 3.0, "Kr–C": -1.2, "Molière": 1.3}, "of_the_methods_but_Hartree–Fock": {"spread_in_%_of_r²SCAN's_distance": 5.4, "against_ZBL": "they disagree on the sign"}}, {"energy_eV": 10, "distance_Å": {"r²SCAN": 1.669, "LDA": 1.657, "PBE0": 1.682, "ωB97M-V": 1.697, "Hartree–Fock": 1.73, "MP2": 1.709, "CCSD(T)": 1.71, "ZBL": 1.653, "Kr–C": 1.633, "Molière": 1.703}, "formulas'_errors_in_%_of_r²SCAN's_distance": {"ZBL": -1.0, "Kr–C": -2.1, "Molière": 2.0}, "of_the_methods_but_Hartree–Fock": {"spread_in_%_of_r²SCAN's_distance": 3.2, "against_ZBL": "all stop the atoms farther apart"}}, {"energy_eV": 30, "distance_Å": {"r²SCAN": 1.35, "LDA": 1.341, "PBE0": 1.353, "ωB97M-V": 1.358, "Hartree–Fock": 1.378, "MP2": 1.361, "CCSD(T)": 1.362, "ZBL": 1.309, "Kr–C": 1.314, "Molière": 1.396}, "formulas'_errors_in_%_of_r²SCAN's_distance": {"ZBL": -3.0, "Kr–C": -2.7, "Molière": 3.4}, "of_the_methods_but_Hartree–Fock": {"spread_in_%_of_r²SCAN's_distance": 1.6, "against_ZBL": "all stop the atoms farther apart"}}, {"energy_eV": 100, "distance_Å": {"r²SCAN": 1.021, "LDA": 1.016, "PBE0": 1.022, "ωB97M-V": 1.024, "Hartree–Fock": 1.031, "MP2": 1.024, "CCSD(T)": 1.025, "ZBL": 0.982, "Kr–C": 0.992, "Molière": 1.074}, "formulas'_errors_in_%_of_r²SCAN's_distance": {"ZBL": -3.8, "Kr–C": -2.8, "Molière": 5.2}, "of_the_methods_but_Hartree–Fock": {"spread_in_%_of_r²SCAN's_distance": 0.9, "against_ZBL": "all stop the atoms farther apart"}}, {"energy_eV": 300, "distance_Å": {"r²SCAN": 0.733, "LDA": 0.731, "PBE0": 0.733, "ωB97M-V": 0.734, "Hartree–Fock": 0.736, "MP2": 0.734, "CCSD(T)": 0.734, "ZBL": 0.726, "Kr–C": 0.735, "Molière": 0.8}, "formulas'_errors_in_%_of_r²SCAN's_distance": {"ZBL": -1.0, "Kr–C": 0.2, "Molière": 9.1}, "of_the_methods_but_Hartree–Fock": {"spread_in_%_of_r²SCAN's_distance": 0.4, "against_ZBL": "all stop the atoms farther apart"}}, {"energy_eV": 1000, "distance_Å": {"r²SCAN": 0.505, "LDA": 0.504, "PBE0": 0.505, "ωB97M-V": 0.505, "Hartree–Fock": 0.506, "MP2": 0.505, "CCSD(T)": 0.505, "ZBL": 0.4933, "Kr–C": 0.5, "Molière": 0.532}, "formulas'_errors_in_%_of_r²SCAN's_distance": {"ZBL": -2.3, "Kr–C": -0.9, "Molière": 5.4}, "of_the_methods_but_Hartree–Fock": {"spread_in_%_of_r²SCAN's_distance": 0.3, "against_ZBL": "all stop the atoms farther apart"}}, {"energy_eV": 3000, "distance_Å": {"r²SCAN": 0.3294, "LDA": 0.3289, "PBE0": 0.3293, "ωB97M-V": 0.3295, "Hartree–Fock": 0.3297, "MP2": 0.3295, "CCSD(T)": 0.3295, "ZBL": 0.3272, "Kr–C": 0.3305, "Molière": 0.336}, "formulas'_errors_in_%_of_r²SCAN's_distance": {"ZBL": -0.7, "Kr–C": 0.4, "Molière": 2.0}, "of_the_methods_but_Hartree–Fock": {"spread_in_%_of_r²SCAN's_distance": 0.2, "against_ZBL": "all stop the atoms farther apart"}}]}, "momentum_transfer_cross_section": {"about": "The classical scattering integral of 1 − cos θ over the impact area, at that energy in the centre-of-mass frame, by our own quadrature. A calculated curve counts only where it's positive, so the pair's attraction is left out. The nuclear stopping is the energy that the moving atom loses to one at rest, integrated over the impact area, and so is that area times half its loss in a head-on collision. It's for the elements' mean masses, and leaves out electronic stopping.", "values": [{"energy_eV": 100, "area_Å²": {"r²SCAN": 3.95, "LDA": 3.91, "PBE0": 3.96, "ωB97M-V": 3.97, "Hartree–Fock": 4.05, "MP2": 3.98, "CCSD(T)": 3.98, "ZBL": 3.63, "Kr–C": 3.7, "Molière": 4.28}, "formulas'_errors_in_%_of_r²SCAN's_area": {"ZBL": -8.3, "Kr–C": -6.4, "Molière": 8.4}, "nuclear_stopping": {"Al on Sr": {"energy_in_the_laboratory_eV": 131, "eV_Å²": {"r²SCAN": 186.0, "ZBL": 171.0}}, "Sr on Al": {"energy_in_the_laboratory_eV": 425, "eV_Å²": {"r²SCAN": 604.0, "ZBL": 554.0}}}}, {"energy_eV": 300, "area_Å²": {"r²SCAN": 2.15, "LDA": 2.13, "PBE0": 2.15, "ωB97M-V": 2.16, "Hartree–Fock": 2.17, "MP2": 2.16, "CCSD(T)": 2.16, "ZBL": 2.05, "Kr–C": 2.1, "Molière": 2.49}, "formulas'_errors_in_%_of_r²SCAN's_area": {"ZBL": -4.7, "Kr–C": -2.3, "Molière": 15.8}, "nuclear_stopping": {"Al on Sr": {"energy_in_the_laboratory_eV": 392, "eV_Å²": {"r²SCAN": 304.0, "ZBL": 289.0}}, "Sr on Al": {"energy_in_the_laboratory_eV": 1274, "eV_Å²": {"r²SCAN": 987.0, "ZBL": 940.0}}}}, {"energy_eV": 1000, "area_Å²": {"r²SCAN": 1.03, "LDA": 1.02, "PBE0": 1.03, "ωB97M-V": 1.03, "Hartree–Fock": 1.03, "MP2": 1.03, "CCSD(T)": 1.03, "ZBL": 0.993, "Kr–C": 1.02, "Molière": 1.19}, "formulas'_errors_in_%_of_r²SCAN's_area": {"ZBL": -3.2, "Kr–C": -0.4, "Molière": 15.9}, "nuclear_stopping": {"Al on Sr": {"energy_in_the_laboratory_eV": 1308, "eV_Å²": {"r²SCAN": 483.0, "ZBL": 468.0}}, "Sr on Al": {"energy_in_the_laboratory_eV": 4247, "eV_Å²": {"r²SCAN": 1570.0, "ZBL": 1520.0}}}}, {"energy_eV": 3000, "area_Å²": {"r²SCAN": 0.474, "LDA": 0.472, "PBE0": 0.474, "ωB97M-V": 0.474, "Hartree–Fock": 0.475, "MP2": 0.474, "CCSD(T)": 0.474, "ZBL": 0.462, "Kr–C": 0.474, "Molière": 0.514}, "formulas'_errors_in_%_of_r²SCAN's_area": {"ZBL": -2.6, "Kr–C": 0.0, "Molière": 8.5}, "nuclear_stopping": {"Al on Sr": {"energy_in_the_laboratory_eV": 3924, "eV_Å²": {"r²SCAN": 669.0, "ZBL": 652.0}}, "Sr on Al": {"energy_in_the_laboratory_eV": 12742, "eV_Å²": {"r²SCAN": 2170.0, "ZBL": 2120.0}}}}]}, "electronic_states": {"about": "In r²SCAN. The screening is the energy as a share of the bare nuclei's repulsion. The spin is the excess of electrons with one spin over those with the other, or 2S. Where S² is well over S(S + 1), the determinant mixes several spin states, and its spin needn't be the true ground state's. Other methods' spins are given where their lowest configuration's differs. A dipole is positive if the second atom's end is. The next configuration's energy is over the lowest's, and is given only where one that was run lies within 1 eV. It has to differ in its numbers of σ, π, δ or φ electrons, or of doubly filled orbitals.", "values": [{"distance_Å": 0.2, "screening": 0.262, "electrons": "23 σ, 20 π, 8 δ", "spin": 1, "S²": 0.75, "highest_filled_level_eV": -2.74, "dipole_D": -0.95, "next_configuration_eV": 0.67, "starts_tried": 7}, {"distance_Å": 0.25, "screening": 0.204, "electrons": "22 σ, 21 π, 8 δ", "spin": 1, "S²": 0.75, "highest_filled_level_eV": -5.06, "dipole_D": 2.02, "spin_in_other_methods": {"Hartree–Fock": 3}, "next_configuration_eV": 0.11, "starts_tried": 17}, {"distance_Å": 0.3, "screening": 0.159, "electrons": "22 σ, 22 π, 7 δ", "spin": 3, "S²": 3.76, "highest_filled_level_eV": -5.02, "dipole_D": 1.18, "next_configuration_eV": 0.96, "starts_tried": 16}, {"distance_Å": 0.35, "screening": 0.127, "electrons": "22 σ, 22 π, 7 δ", "spin": 3, "S²": 3.76, "highest_filled_level_eV": -4.52, "dipole_D": 1.54, "spin_in_other_methods": {"LDA": 1, "PBE0": 1, "ωB97M-V": 1, "MP2": 1, "CCSD(T)": 1}, "next_configuration_eV": 0.15, "starts_tried": 19}, {"distance_Å": 0.4, "screening": 0.104, "electrons": "22 σ, 21 π, 8 δ", "spin": 1, "S²": 0.75, "highest_filled_level_eV": -3.41, "dipole_D": 2.73, "next_configuration_eV": 0.66, "starts_tried": 14}, {"distance_Å": 0.45, "screening": 0.0866, "electrons": "22 σ, 21 π, 8 δ", "spin": 1, "S²": 0.75, "highest_filled_level_eV": -2.68, "dipole_D": 2.89, "starts_tried": 15}, {"distance_Å": 0.5, "screening": 0.0723, "electrons": "22 σ, 21 π, 8 δ", "spin": 1, "S²": 0.76, "highest_filled_level_eV": -2.24, "dipole_D": 2.79, "next_configuration_eV": 0.81, "starts_tried": 17}, {"distance_Å": 0.6, "screening": 0.0491, "electrons": "24 σ, 20 π, 7 δ", "spin": 1, "S²": 0.75, "highest_filled_level_eV": -3.99, "dipole_D": 3.59, "spin_in_other_methods": {"Hartree–Fock": 5}, "next_configuration_eV": 0.37, "starts_tried": 17}, {"distance_Å": 0.7, "screening": 0.0344, "electrons": "24 σ, 20 π, 7 δ", "spin": 1, "S²": 0.75, "highest_filled_level_eV": -3.57, "dipole_D": 3.92, "spin_in_other_methods": {"Hartree–Fock": 5}, "next_configuration_eV": 0.44, "starts_tried": 21}, {"distance_Å": 0.8, "screening": 0.0254, "electrons": "24 σ, 21 π, 6 δ", "spin": 3, "S²": 3.77, "highest_filled_level_eV": -3.41, "dipole_D": 5.11, "spin_in_other_methods": {"LDA": 1, "ωB97M-V": 1, "Hartree–Fock": 5, "CCSD(T)": 1}, "next_configuration_eV": 0.2, "starts_tried": 19}, {"distance_Å": 0.9, "screening": 0.0195, "electrons": "24 σ, 21 π, 6 δ", "spin": 3, "S²": 3.79, "highest_filled_level_eV": -3.38, "dipole_D": 4.92, "spin_in_other_methods": {"Hartree–Fock": 5}, "next_configuration_eV": 0.54, "starts_tried": 17}, {"distance_Å": 1.0, "screening": 0.0151, "electrons": "24 σ, 22 π, 5 δ", "spin": 3, "S²": 3.8, "highest_filled_level_eV": -3.59, "dipole_D": 5.09, "next_configuration_eV": 0.47, "starts_tried": 17}, {"distance_Å": 1.1, "screening": 0.0116, "electrons": "24 σ, 22 π, 5 δ", "spin": 3, "S²": 3.81, "highest_filled_level_eV": -2.89, "dipole_D": 4.78, "next_configuration_eV": 0.46, "starts_tried": 20}, {"distance_Å": 1.2, "screening": 0.00882, "electrons": "24 σ, 23 π, 4 δ", "spin": 1, "S²": 0.8, "highest_filled_level_eV": -2.68, "dipole_D": 5.12, "spin_in_other_methods": {"Hartree–Fock": 3}, "next_configuration_eV": 0.19, "starts_tried": 21}, {"distance_Å": 1.3, "screening": 0.00659, "electrons": "24 σ, 23 π, 4 δ", "spin": 1, "S²": 0.78, "highest_filled_level_eV": -2.7, "dipole_D": 5.43, "spin_in_other_methods": {"Hartree–Fock": 3}, "next_configuration_eV": 0.53, "starts_tried": 14}, {"distance_Å": 1.4, "screening": 0.00493, "electrons": "24 σ, 23 π, 4 δ", "spin": 1, "S²": 0.78, "highest_filled_level_eV": -2.72, "dipole_D": 5.82, "spin_in_other_methods": {"Hartree–Fock": 3}, "next_configuration_eV": 0.56, "starts_tried": 14}, {"distance_Å": 1.5, "screening": 0.00371, "electrons": "24 σ, 23 π, 4 δ", "spin": 1, "S²": 0.78, "highest_filled_level_eV": -2.72, "dipole_D": 6.23, "next_configuration_eV": 0.49, "starts_tried": 14}, {"distance_Å": 1.6, "screening": 0.00281, "electrons": "24 σ, 23 π, 4 δ", "spin": 1, "S²": 0.78, "highest_filled_level_eV": -2.67, "dipole_D": 6.6, "next_configuration_eV": 0.38, "starts_tried": 16}, {"distance_Å": 1.8, "screening": 0.00167, "electrons": "24 σ, 23 π, 4 δ", "spin": 1, "S²": 0.78, "highest_filled_level_eV": -2.5, "dipole_D": 7.23, "spin_in_other_methods": {"MP2": 3, "CCSD(T)": 3}, "next_configuration_eV": 0.08, "starts_tried": 16}, {"distance_Å": 2.0, "screening": 0.000926, "electrons": "25 σ, 22 π, 4 δ", "spin": 3, "S²": 3.76, "highest_filled_level_eV": -3.2, "dipole_D": 1.68, "spin_in_other_methods": {"Hartree–Fock": 1}, "next_configuration_eV": 0.3, "starts_tried": 16}, {"distance_Å": 2.2, "screening": 0.00041, "electrons": "25 σ, 22 π, 4 δ", "spin": 3, "S²": 3.76, "highest_filled_level_eV": -3.32, "dipole_D": 2.68, "spin_in_other_methods": {"Hartree–Fock": 1}, "next_configuration_eV": 0.71, "starts_tried": 16}, {"distance_Å": 2.4, "screening": 5.97e-05, "electrons": "25 σ, 22 π, 4 δ", "spin": 3, "S²": 3.75, "highest_filled_level_eV": -3.49, "dipole_D": 3.79, "next_configuration_eV": 1.0, "starts_tried": 17}, {"distance_Å": 2.6, "screening": -0.000155, "electrons": "25 σ, 22 π, 4 δ", "spin": 3, "S²": 3.76, "highest_filled_level_eV": -3.42, "dipole_D": 4.67, "next_configuration_eV": 0.69, "starts_tried": 18}, {"distance_Å": 2.8, "screening": -0.000259, "electrons": "25 σ, 22 π, 4 δ", "spin": 3, "S²": 3.76, "highest_filled_level_eV": -3.23, "dipole_D": 5.31, "spin_in_other_methods": {"LDA": 1, "ωB97M-V": 1, "CCSD(T)": 1}, "next_configuration_eV": 0.22, "starts_tried": 25}]}, "convergence_with_the_basis": [{"distance_Å": 0.35, "r²SCAN_eV": {"double_zeta": 2602.0, "triple_zeta": 2580.2, "quadruple_zeta": 2578.7}, "triple_over_quadruple_in_%": 0.1}, {"distance_Å": 0.7, "r²SCAN_eV": {"double_zeta": 351.4, "triple_zeta": 349.1, "quadruple_zeta": 348.7}, "triple_over_quadruple_in_%": 0.1}, {"distance_Å": 1.4, "r²SCAN_eV": {"double_zeta": 25.22, "triple_zeta": 25.04, "quadruple_zeta": 24.99}, "triple_over_quadruple_in_%": 0.2}, {"distance_Å": 2.0, "r²SCAN_eV": {"double_zeta": 3.368, "triple_zeta": 3.294, "quadruple_zeta": 3.276}, "triple_over_quadruple_in_%": 0.6}], "against_VASP": {"about": "How close VASP's PAW files can come. These are other runs than those above: r²SCAN without spin and with Fermi smearing of 0.3 eV, for the pair and its atoms, so that both codes treat spin and occupations alike. The values are free energies. VASP had its PBE-made files, a cubic box of 11 Å and the stated cutoff. Its error is against PySCF with all electrons, and includes those of its frozen cores, its overlapping spheres, its cutoff and its box, and that of PySCF's basis. The box's reached 3.5% in tests with Cs, at 3 eV. VASP's error is given as a percentage only where the all-electron repulsion is over 3 eV. A null is a run that didn't converge or finish, as VASP's may not where its spheres overlap far.", "values": [{"distance_Å": 0.8, "all_electrons_eV": 225.8, "VASP_eV": {"Al and Sr_sv at 400 eV": 122.4, "Al_sv_GW and Sr_sv_GW at 900 eV": null}, "error_in_%": {"Al and Sr_sv at 400 eV": -45.8}}, {"distance_Å": 0.9, "all_electrons_eV": 154.5, "VASP_eV": {"Al and Sr_sv at 400 eV": 95.11, "Al_sv_GW and Sr_sv_GW at 900 eV": null}, "error_in_%": {"Al and Sr_sv at 400 eV": -38.4}}, {"distance_Å": 1.0, "all_electrons_eV": 108.4, "VASP_eV": {"Al and Sr_sv at 400 eV": 77.88, "Al_sv_GW and Sr_sv_GW at 900 eV": null}, "error_in_%": {"Al and Sr_sv at 400 eV": -28.1}}, {"distance_Å": 1.1, "all_electrons_eV": 75.65, "VASP_eV": {"Al and Sr_sv at 400 eV": 61.83, "Al_sv_GW and Sr_sv_GW at 900 eV": 84.11}, "error_in_%": {"Al and Sr_sv at 400 eV": -18.3, "Al_sv_GW and Sr_sv_GW at 900 eV": 11.2}}, {"distance_Å": 1.2, "all_electrons_eV": 52.31, "VASP_eV": {"Al and Sr_sv at 400 eV": 46.2, "Al_sv_GW and Sr_sv_GW at 900 eV": 55.37}, "error_in_%": {"Al and Sr_sv at 400 eV": -11.7, "Al_sv_GW and Sr_sv_GW at 900 eV": 5.8}}, {"distance_Å": 1.3, "all_electrons_eV": 36.12, "VASP_eV": {"Al and Sr_sv at 400 eV": 33.62, "Al_sv_GW and Sr_sv_GW at 900 eV": 36.96}, "error_in_%": {"Al and Sr_sv at 400 eV": -6.9, "Al_sv_GW and Sr_sv_GW at 900 eV": 2.3}}, {"distance_Å": 1.4, "all_electrons_eV": 25.09, "VASP_eV": {"Al and Sr_sv at 400 eV": 24.23, "Al_sv_GW and Sr_sv_GW at 900 eV": 25.28}, "error_in_%": {"Al and Sr_sv at 400 eV": -3.4, "Al_sv_GW and Sr_sv_GW at 900 eV": 0.8}}, {"distance_Å": 1.5, "all_electrons_eV": 17.63, "VASP_eV": {"Al and Sr_sv at 400 eV": 17.43, "Al_sv_GW and Sr_sv_GW at 900 eV": 17.72}, "error_in_%": {"Al and Sr_sv at 400 eV": -1.1, "Al_sv_GW and Sr_sv_GW at 900 eV": 0.5}}, {"distance_Å": 1.6, "all_electrons_eV": 12.55, "VASP_eV": {"Al and Sr_sv at 400 eV": 12.58, "Al_sv_GW and Sr_sv_GW at 900 eV": 12.63}, "error_in_%": {"Al and Sr_sv at 400 eV": 0.2, "Al_sv_GW and Sr_sv_GW at 900 eV": 0.6}}, {"distance_Å": 1.8, "all_electrons_eV": 6.589, "VASP_eV": {"Al and Sr_sv at 400 eV": 6.645, "Al_sv_GW and Sr_sv_GW at 900 eV": 6.624}, "error_in_%": {"Al and Sr_sv at 400 eV": 0.9, "Al_sv_GW and Sr_sv_GW at 900 eV": 0.5}}, {"distance_Å": 2.0, "all_electrons_eV": 3.471, "VASP_eV": {"Al and Sr_sv at 400 eV": 3.502, "Al_sv_GW and Sr_sv_GW at 900 eV": 3.486}, "error_in_%": {"Al and Sr_sv at 400 eV": 0.9, "Al_sv_GW and Sr_sv_GW at 900 eV": 0.4}}]}, "run_times": ["a free atom's levels in PySCF, in r²SCAN and then Hartree–Fock, to choose its frozen core, 2 runs (1 atoms): 2 to 3 s each on 16 vCPUs (AMD EPYC).", "all-electron runs of a free atom in PySCF: a search of its configurations in r²SCAN, and then LDA, PBE0, ωB97M-V, Hartree–Fock, MP2 and CCSD(T), 2 runs (1 atoms): 10 to 43 s each on 16 vCPUs (AMD EPYC).", "all-electron runs of the pair at each distance in PySCF: a search of its configurations in r²SCAN, and then LDA, PBE0, ωB97M-V, Hartree–Fock, MP2 and CCSD(T) (2 atoms): 3,361 s on 32 vCPUs (Intel Xeon).", "a search of the pair's configurations, in all-electron Hartree–Fock in PySCF (2 atoms): 940 s on 16 vCPUs (AMD EPYC).", "all-electron r²SCAN single points without spin in PySCF, of the pair and its atoms (2 atoms): 70 s on 16 vCPUs (AMD EPYC)."]}